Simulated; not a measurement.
{"material": "amorphous C₄₂N₂₈Si₂₅H₅ at 2.903 g/cm³", "family": "covalent amorphous films", "design": {"base": "C", "second": "H", "second_percent": 5, "third": "Si", "third_percent": 25, "fourth": "N", "fourth_percent": 28, "packing": 95}, "nominal_atomic_percent": {"C": 42.0, "H": 5.0, "N": 28.0, "Si": 25.0}, "method": "One cell of this glass, which learned potentials quenched from the melt and DFT then relaxed. One cell's values scatter about the glass's. Springs hindered gas molecules from forming while it was hot, and where there is Si they also hinder any O from bonding to C or H. The density is an input. So fast a quench leaves far more dangling bonds than a real film has, and the composition may really crystallise or unmix. VASP then calculated the cells in r²SCAN+rVV10 at one k-point, without spin. A cell counts as relaxed if no force is over 0.15 eV/Å. A learned potential proposes how the ions follow a strain or a field, and directions in which it slides are pinned. That can leave one cell's modulus a fifth too high. The moduli are Voigt's averages, an upper bound. Neighbours are counted within 0.4 Å of the sum of their covalent radii but not across four-membered rings, and their means are over the atoms other than hydrogen. The mean bond length averages each kind of bond's median, and leaves out bonds to hydrogen. The formation energy is from the elements' crystals and molecules, whose runs had their own cutoff and k-meshes, with no correction. The electrons' responses are plain r²SCAN's. The spectrum is of independent electrons on a finer mesh, with the empty bands raised by HSE06's shift. The index is at 633 nm, from ε∞ in a finite field, with that spectrum's dispersion. A defect's absorption can pull a cell's index below √ε∞.", "check_against_measurements": {"summary": "Against measurements on deposited films, at their measured densities, this method's mean error, and its root-mean-square error in a change, were: Young's modulus 15% high and 31% (9 cases, and 4 with no value); index 31% high and 76% (10 cases, and 7 with no value); dielectric constant κ 4% low and 23% (13 cases, and 1 with no value). Over amorphous materials of all sorts, they were 1% high and 2% for 50 bond lengths, and 1% high and 13% for 53 coordination numbers. The index did no better than predicting no change. No formation energy or thermal conductivity was compared.", "properties": {"Young's modulus": {"bar": "missed, with an error in a change of 31%, against a bar of 22% and 143% for predicting no change", "least_change_taken_as_resolved": "37%"}, "dielectric constant κ": {"bar": "missed, with an error in a change of 23%, against a bar of 15% and 40% for predicting no change", "least_change_taken_as_resolved": "27%"}, "mean bond length": {"bar": "missed, with an error in a change of 2.7% among films, against a bar of 2% and 22% for predicting no change", "least_change_taken_as_resolved": "4%"}, "mean coordination number": {"bar": "missed, with an error in a change of 13% (15% among films), against a bar of 10% and 69% for predicting no change", "least_change_taken_as_resolved": "17%"}}, "failed": {"refractive index": "an error in a change of 76%, against a bar of 3.5% and 18% for predicting no change"}}, "caution": "Some of these results are doubtful; see the notes after them.", "atoms_in_the_cell": {"C": 44, "H": 5, "N": 29, "Si": 26}, "density_g_per_cm3": 2.903, "youngs_modulus_gpa": 296.263, "mean_coordination": 3.424, "mean_bond_length_angstrom": 1.658, "formation_energy_ev_per_atom": -0.219, "pressure_gpa": 3.222, "bulk_modulus_gpa": 190.888, "shear_modulus_gpa": 119.333, "failures": [], "structure_from_the_learned_potential": {"cubic_cell_side_angstrom": 9.848, "positions_angstrom": {"C": [[3.62, 5.23, 8.331], [5.323, 7.1, 4.793], [4.208, 5.358, 3.611], [9.317, 9.051, 2.609], [2.444, 3.912, 3.125], [6.764, 8.418, 6.114], [8.091, 8.718, 6.243], [2.251, 4.061, 6.673], [0.949, 4.263, 7.362], [7.535, 5.039, 4.898], [9.819, 4.59, 6.165], [7.074, 8.698, 3.644], [8.502, 8.876, 3.863], [1.091, 6.025, 4.339], [3.991, 4.615, 4.745], [4.846, 6.58, 3.6], [8.535, 6.057, 4.669], [2.043, 3.548, 5.433], [3.619, 5.321, 1.322], [5.645, 7.902, 9.771], [1.89, 7.105, 4.184], [4.912, 6.392, 6.027], [4.79, 9.204, 7.621], [1.081, 4.69, 3.512], [7.019, 0.379, 1.458], [4.215, 6.537, 1.18], [3.453, 4.691, 7.061], [5.158, 8.689, 2.122], [3.131, 3.45, 4.431], [5.189, 6.843, 7.327], [4.21, 5.161, 5.956], [0.521, 2.76, 7.933], [8.953, 8.838, 5.154], [6.442, 9.195, 2.45], [0.643, 3.689, 4.928], [5.849, 8.152, 7.291], [5.937, 8.816, 8.66], [4.46, 6.344, 8.457], [6.297, 8.147, 4.816], [4.355, 7.182, 9.735], [3.472, 4.813, 2.575], [5.057, 7.176, 2.26], [9.76, 5.846, 5.258], [6.655, 7.193, 0.553]], "H": [[8.501, 8.711, 7.227], [2.162, 3.074, 2.486], [2.504, 7.16, 3.294], [0.151, 8.864, 5.364], [8.81, 8.431, 1.86]], "N": [[2.376, 9.723, 2.83], [2.161, 8.148, 5.142], [0.436, 0.258, 7.79], [8.735, 2.059, 3.301], [7.224, 4.654, 3.627], [6.849, 3.213, 1.514], [8.408, 1.86, 6.007], [4.498, 1.64, 2.349], [7.121, 4.37, 5.979], [3.383, 8.718, 7.765], [7.332, 3.83, 8.646], [9.53, 3.504, 0.787], [3.16, 1.525, 7.615], [8.719, 8.465, 9.359], [3.461, 0.245, 0.29], [5.169, 2.181, 9.544], [1.23, 1.043, 5.302], [8.801, 5.874, 8.441], [1.273, 5.491, 0.214], [5.739, 2.092, 6.9], [1.134, 7.325, 7.782], [3.971, 0.674, 5.043], [2.432, 2.898, 0.116], [8.619, 5.725, 1.344], [1.469, 8.484, 0.295], [0.339, 1.036, 0.971], [6.135, 2.363, 4.244], [6.361, 6.627, 1.775], [7.748, 1.245, 8.688]], "Si": [[7.392, 9.627, 9.501], [4.436, 2.028, 4.026], [4.476, 0.918, 6.697], [8.261, 6.857, 9.752], [6.422, 2.358, 8.441], [9.034, 1.506, 7.603], [9.669, 2.03, 4.784], [0.335, 4.911, 1.573], [2.746, 4.602, 9.812], [2.396, 9.817, 4.576], [6.849, 2.587, 5.755], [7.287, 3.027, 3.153], [0.692, 5.779, 8.453], [7.95, 4.005, 0.44], [8.78, 0.885, 2.021], [5.81, 1.862, 1.253], [8.219, 4.646, 7.346], [1.065, 9.457, 1.713], [3.065, 8.568, 9.484], [2.513, 7.612, 6.771], [1.549, 1.413, 7.06], [0.459, 8.682, 8.736], [3.52, 1.736, 9.297], [0.752, 2.429, 9.839], [3.853, 0.099, 1.948], [7.716, 6.141, 2.839]]}}, "structure_relaxed_by_dft": {"cubic_cell_side_angstrom": 9.848, "positions_angstrom": {"C": [[3.609, 5.252, 8.332], [5.377, 6.993, 4.776], [4.276, 5.24, 3.583], [9.37, 9.057, 2.617], [2.43, 3.883, 3.133], [6.778, 8.385, 6.077], [8.071, 8.769, 6.244], [2.211, 4.087, 6.668], [0.915, 4.263, 7.361], [7.583, 5.069, 4.906], [9.817, 4.592, 6.163], [7.204, 8.37, 3.543], [8.578, 8.806, 3.858], [1.115, 6.032, 4.354], [4.015, 4.54, 4.751], [4.889, 6.471, 3.58], [8.571, 6.102, 4.714], [2.019, 3.537, 5.44], [3.581, 5.341, 1.332], [5.666, 7.795, 9.644], [1.94, 7.09, 4.192], [4.919, 6.337, 6.011], [4.776, 9.178, 7.587], [1.087, 4.694, 3.54], [7.003, 0.358, 1.484], [4.163, 6.556, 1.191], [3.397, 4.752, 7.048], [5.157, 8.659, 2.258], [3.102, 3.41, 4.438], [5.161, 6.84, 7.298], [4.234, 5.1, 5.946], [0.495, 2.788, 7.942], [8.968, 8.887, 5.157], [6.444, 9.122, 2.461], [0.613, 3.711, 4.92], [5.837, 8.146, 7.218], [5.937, 8.779, 8.592], [4.477, 6.339, 8.461], [6.37, 7.995, 4.784], [4.333, 7.214, 9.736], [3.516, 4.72, 2.558], [5.057, 7.125, 2.27], [9.79, 5.865, 5.297], [6.618, 7.131, 0.5]], "H": [[8.442, 8.86, 7.242], [2.102, 3.037, 2.517], [2.583, 7.113, 3.317], [0.152, 8.996, 5.409], [8.902, 8.444, 1.834]], "N": [[2.395, 9.748, 2.824], [2.163, 8.18, 5.118], [0.431, 0.294, 7.81], [8.712, 2.064, 3.314], [7.291, 4.72, 3.628], [6.846, 3.219, 1.524], [8.39, 1.893, 6.031], [4.506, 1.634, 2.361], [7.139, 4.392, 5.982], [3.369, 8.706, 7.724], [7.325, 3.842, 8.652], [9.502, 3.539, 0.796], [3.156, 1.543, 7.646], [8.723, 8.48, 9.371], [3.496, 0.252, 0.296], [5.165, 2.203, 9.569], [1.236, 1.077, 5.305], [8.779, 5.895, 8.44], [1.227, 5.505, 0.208], [5.733, 2.103, 6.915], [1.117, 7.337, 7.775], [3.969, 0.685, 5.063], [2.41, 2.922, 0.123], [8.626, 5.819, 1.373], [1.477, 8.522, 0.263], [0.328, 1.06, 0.982], [6.126, 2.404, 4.248], [6.289, 6.529, 1.711], [7.721, 1.247, 8.716]], "Si": [[7.363, 9.606, 9.507], [4.426, 2.036, 4.031], [4.468, 0.925, 6.711], [8.262, 6.871, 9.76], [6.408, 2.373, 8.46], [9.009, 1.516, 7.624], [9.647, 2.035, 4.795], [0.303, 4.948, 1.589], [2.715, 4.638, 9.815], [2.401, 9.832, 4.57], [6.836, 2.612, 5.766], [7.285, 3.081, 3.164], [0.678, 5.802, 8.438], [7.923, 4.036, 0.453], [8.769, 0.886, 2.038], [5.811, 1.862, 1.275], [8.212, 4.664, 7.358], [1.091, 9.482, 1.696], [3.072, 8.592, 9.446], [2.503, 7.552, 6.716], [1.546, 1.454, 7.069], [0.455, 8.692, 8.712], [3.515, 1.762, 9.33], [0.724, 2.457, 9.847], [3.885, 0.08, 1.961], [7.661, 6.335, 2.873]]}}, "notes_on_the_results": {"known_limit": "A later test found that the cells of amorphous C₄₂N₂₈Si₂₅H₅ at 2.903 g/cm³ (a packing of 95) have partly unmixed. On average, C is 62% of the atoms in a cell's richer half and 18% in the other, where a random mix would give about 50% and 34%. The means over the cells may therefore depend on their size, and needn't be a uniform film's. "}, "run_times": ["melt and quenches on learned NEPs in LAMMPS, and an anneal on PET-MAD-S 1.6, 6 runs (103 to 106 atoms): 5,315 to 5,625 s each on 4 vCPUs (AMD EPYC).", "r²SCAN+rVV10 relaxation in VASP, 4 runs (103 to 106 atoms): 358 to 1,631 s each on 16 vCPUs (AMD EPYC).", "a step, with no result, 3 runs: 43 to 4,077 s each on 16 vCPUs (AMD EPYC, Intel Xeon).", "r²SCAN+rVV10 elastic constants in VASP, 4 runs (103 to 106 atoms): 560 to 742 s each on 16 vCPUs (AMD EPYC).", "HSE06 levels in VASP, 3 runs (103 to 106 atoms): 135 to 514 s each on 16 vCPUs (AMD EPYC).", "r²SCAN optical spectrum in VASP, 3 runs (103 to 106 atoms): 233 to 347 s each on 16 vCPUs (AMD EPYC)."]}